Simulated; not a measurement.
{"series": "K on C's site in different crystals, at a charge of +1, as a scatterer of heat", "what_changes": "the host, in order of its own conductivity", "about": "These values are gathered from the members' own records, and the series may have further members that aren't given here. A pair of members is compared in the methods that have both. The methods disagree on it if two put it in opposite orders, each by more than any stated margin, and it's otherwise too close to tell if one is within that margin. Signs are counted likewise. A percentage is null where the mean size is within the margin. Agreement between methods doesn't show that they're right.", "quantities": [{"quantity": "the thermal resistivity that 1e20 defects per cm³ add at 300 K, in m K/kW", "methods_and_checks": ["Each value is from VASP's force constants in that method, our T-matrix for one defect, and phono3py's Boltzmann equation, with our own sum over the three lowest branches. HSE06 and PBEsol take part of their force constants from r²SCAN, so the three aren't independent. Scattering by free carriers is left out, and for dopants that give them the measured added resistivity is typically four times r²SCAN's. For other impurities r²SCAN's is typically off by a factor of 1.6, either way. Both missed our pass mark of 1.5. Defects nearly always lower the conductivity, so the tally of signs says little here."], "members": [{"member": "4H-SiC", "note": "It's at 2b (0.3333, 0.6667, 0.4381).", "r²SCAN": 3.75, "HSE06": 3.7, "PBEsol": 4.99}, {"member": "diamond", "r²SCAN": 1.59, "HSE06": 1.46}], "agreement": {"all methods": {"on_each_member's_sign": {"agree": 2, "disagree": 0}, "on_each_pair's_order": {"agree": 1, "disagree": 0}}, "HSE06 against r²SCAN": {"on_each_member's_sign": {"agree": 2, "disagree": 0}, "on_each_pair's_order": {"agree": 1, "disagree": 0}, "mean_difference": -0.09, "mean_absolute_difference_as_percent_of_the_mean_size": 3.4, "mean_absolute_difference_in_changes_between_members_as_percent_of_their_mean_size": 3.7}}}, {"quantity": "the fall in the conductivity, as a mean over directions, at 300 K with 1e20 defects per cm³, in per cent", "methods_and_checks": ["Each value is from VASP's force constants in that method, our T-matrix for one defect, and phono3py's Boltzmann equation, with our own sum over the three lowest branches. HSE06 and PBEsol take part of their force constants from r²SCAN, so the three aren't independent. Scattering by free carriers is left out, and for dopants that give them the measured added resistivity is typically four times r²SCAN's. For other impurities r²SCAN's is typically off by a factor of 1.6, either way. Both missed our pass mark of 1.5. Defects nearly always lower the conductivity, so the tally of signs says little here."], "members": [{"member": "4H-SiC", "note": "It's at 2b (0.3333, 0.6667, 0.4381).", "r²SCAN": 60.7, "HSE06": 62.7, "PBEsol": 67.4}, {"member": "diamond", "r²SCAN": 78.2, "HSE06": 78.6}], "agreement": {"margin": 1.0, "all methods": {"on_each_member's_sign": {"agree": 2, "disagree": 0}, "on_each_pair's_order": {"agree": 1, "disagree": 0}}, "HSE06 against r²SCAN": {"on_each_member's_sign": {"agree": 2, "disagree": 0}, "on_each_pair's_order": {"agree": 1, "disagree": 0}, "mean_difference": 1.2, "mean_absolute_difference_as_percent_of_the_mean_size": 1.7, "mean_absolute_difference_in_changes_between_members_as_percent_of_their_mean_size": 9.1}}}, {"quantity": "the guest's mean stiffness against being moved alone, as a change in per cent from that of the atom that it replaces", "methods_and_checks": ["Each value is from VASP's force constants in that method, our T-matrix for one defect, and phono3py's Boltzmann equation, with our own sum over the three lowest branches. HSE06 and PBEsol take part of their force constants from r²SCAN, so the three aren't independent. Scattering by free carriers is left out, and for dopants that give them the measured added resistivity is typically four times r²SCAN's. For other impurities r²SCAN's is typically off by a factor of 1.6, either way. Both missed our pass mark of 1.5."], "members": [{"member": "4H-SiC", "note": "It's at 2b (0.3333, 0.6667, 0.4381).", "r²SCAN": -76.0, "HSE06": -76.0, "PBEsol": -77.0}, {"member": "diamond", "r²SCAN": -54.0, "HSE06": -56.0}], "agreement": {"margin": 2.0, "all methods": {"on_each_member's_sign": {"agree": 2, "disagree": 0}, "on_each_pair's_order": {"agree": 1, "disagree": 0}}, "HSE06 against r²SCAN": {"on_each_member's_sign": {"agree": 2, "disagree": 0}, "on_each_pair's_order": {"agree": 1, "disagree": 0}, "mean_difference": -1.0, "mean_absolute_difference_as_percent_of_the_mean_size": 1.5, "mean_absolute_difference_in_changes_between_members_as_percent_of_their_mean_size": 9.1}}}]}